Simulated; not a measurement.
{"formula": "BaMg2Sn2", "space_group": "I4/mmm", "property": "electric field gradients and quadrupole couplings", "method": {"name": "r²SCAN", "program": "dft", "known_error": "In our tests on 74 crystals, 83 quadrupole couplings of various elements lay typically 10% from the measured ones, and within 25% four times in five, though small ones can be far off."}, "notes": ["The gradients are for atoms at rest. Vzz is the tensor's principal value of largest size. A coupling is the size of eQVzz/h, for the isotope's tabulated quadrupole moment Q (Stone, IAEA, INDC(NDS)-0833, 2021).", "Spin–orbit coupling is left out, which can move the gradients at and beside Sn. In our tests it moved some heavy elements' by next to nothing, and Bi's in Bi₂Se₃ by over half."], "caution": "Some of these results are doubtful; see the notes after them.", "values": {"sites": {"Ba": {"Vzz_1e21_V_per_m2": 4.6, "asymmetry": 0.0, "isotope": "137Ba", "quadrupole_coupling_size_MHz": 26.2, "highest_NQR_line_MHz": 13.1}, "Mg": {"Vzz_1e21_V_per_m2": -0.3, "asymmetry": 0.0, "Vzz_axis": "along c", "isotope": "25Mg", "quadrupole_coupling_size_MHz": 1.46, "highest_NQR_line_MHz": 0.439}, "Sn": {"Vzz_1e21_V_per_m2": 18.2, "asymmetry": 0.0}}}, "structure": {"cell": {"a": 4.903, "c": 12.296}, "sites": [["Ba", "2a", 0, 0, 0], ["Mg", "4d", 0, 0.5, 0.25], ["Sn", "4e", 0, 0, 0.3809]], "relaxed_in": "r²SCAN", "starting_structure": "a calculated one from the Alexandria database"}, "ground_state": {"method": "r²SCAN", "program": "dft", "energy_above_hull_meV_per_atom": 0, "magnetic_order": "none"}, "notes_on_the_results": {"notes": ["At Ba and Sn, a coarser mesh of k-points may change the gradient by up to a quarter, or by 0.04 × 10²¹ V/m² where it is small."]}, "run_times": {"this_property": ["r²SCAN single point with electric field gradients (5 atoms, 3,087 k-points): 10 s on 16 vCPUs (AMD EPYC).", "r²SCAN single point with electric field gradients (5 atoms, 1,600 k-points): 12 s on 4 vCPUs (AMD EPYC).", "Together these used 3.5 vCPU-minutes."]}}